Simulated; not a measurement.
{"defect": "a dangling bond on Si, backed by three N", "passivant": "S", "place": "1.0 Å into the amorphous Si₃N₄ from interface 2, the N face, (000-1), of GaN under Si₃N₄", "stack": "Si₃N₄ on the polar faces of GaN", "series": ["one dangling bond's passivants (at H168, a dangling bond on Si, backed by three N) in a stack of Si₃N₄ on the polar faces of GaN, by the passivant", "S on the dangling bonds in a stack of Si₃N₄ on the polar faces of GaN", "S, at the dangling bond that H168 leaves in a stack of Si₃N₄ on the polar faces of Al₀.₂₅Ga₀.₇₅N, and in stacks of the same bonding, by the channel's share of Al"], "model": "The clean cell has 292 atoms and is 11.5 × 11.5 Å in the plane. It repeats 12 Å of GaN and 11 Å of amorphous Si₃N₄, with no vacuum. In the plane the GaN has r²SCAN's lattice constant (a = 3.184 Å). The film is one small network of about 3.0 g/cm³, which stands in for the glass. 10% of its atoms are H, which its band edges and permittivity leave out. Interface 1 has 13 Ga–N bonds to the film. Interface 2 has seven N–Si bonds to the film, with three threefold N atoms left unbonded to it. Both faces' bonding was chosen by counting electrons, to fill every bond and to offset the crystal's polarisation. In r²SCAN the highest filled level, which lies mostly on N in the film, is 0.4 eV over the channel's valence edge. The cell has one twofold N atom, five fourfold N atoms and one fivefold Si atom. The cell is one of 48 networks that were annealed by switching bonds under a model of springs, with 21 H atoms on chosen sorts of site. The learned potential PET-MAD relaxed the lowest, and r²SCAN chose among eight for a low energy, a clean gap, a small field in the channel and a usual density. The cell was aged until 47 anneals and pushes with PET-MAD proposed nothing that r²SCAN put 0.01 eV lower. r²SCAN then relaxed its atoms and its period. A real interface has many local structures, and this is only one.", "method": "Plane-wave PAW DFT in our DFT code, with waves that fade out about a cutoff of 510 eV and end at 561, the one k-point (¼, ¼, ¼) and 0.01 eV of Gaussian smearing. The meta-GGA r²SCAN and the screened hybrid HSE06 each relaxed all the atoms, at a fixed lattice. The learned potential PET-MAD, which knows no charge, relaxed 12 starts of the bare defect and 42 with the passivant, and proposed their forms. Rough neutral single points, and then the relaxed states' orbitals, suggested which charges could be stable with the Fermi level between about 0.0 and 4.8 eV on HSE06's scale below. No charge past ±4 was tried, nor past ±2 in a cell that differs from the clean one only by an O atom or an added H. r²SCAN relaxed the likeliest forms, and any that were built by rule, with the charge +1, 0 or −1 when bare and +3, +2, +1, 0 or −1 with the passivant. In each charge that the passivated one held, it also relaxed any new form among the lowest two that another learned potential found from those forms and 32 or more distortions. For the passivated defect that search had two rounds, whose starts and forms are counted together, repeats included. The second had more and other distortions, and handed up to twice as many forms to r²SCAN. HSE06 relaxed the lowest of them, and further starts. Each charge's lowest state was then solved again with a free spin and a search for lower electronic states. A charge counts only if it stays at the defect, and its periodic images are removed by this study's own solution of Komsa and Pasquarello's model for layered dielectrics. The single points are only of the charges that HSE06 holds. So small a cell can't show a shallow level. A layer's band edges are calculated apart, in the same functional on a k-mesh, and lined up by the potential at its inner atoms. They are the bulk material's, and lack a thin layer's confinement, though a monolayer's are those of the lone sheet. A crystal's have r²SCAN's shift from spin–orbit coupling, which nothing else has, and a glass's lie in the tails of its bands. No energy has vibrations or temperature.", "known_errors": "Against 10 measured activation energies of H₂'s reaction with dangling bonds and of the H's loss, with zero-point terms, HSE06 was 0.35 eV off on average (16% of their size). That missed our marks, but beat predicting no change between like cases. The others' mean misses were: HISS 0.36 eV (17%), r²SCAN 0.39 eV (18%). At the Si and Ge of a channel, its barriers counted from H₂ in the gas were on average 0.33 eV too low (21%), and its energies to free an H atom 0.48 eV too high (18%). Some of the measured barriers count from H₂ dissolved in the oxide, which could move that first error by 0.1 eV (6%) either way. Those are all in Si, SiGe, SiC or SiO₂, and no other material's, passivant's or step's energy was checked. r²SCAN's anharmonic X–H stretches were on average 2.6% from 12 measured ones, some of them on free surfaces. That failed our check, as it did no better between like cases than predicting no change. Against 10 measured levels of dangling bonds at Si and SiC under SiO₂, HSE06 was 0.58 eV off on average (28% of the gap). That failed our check, as it did no better between like cases than predicting no change. On Si its +1/0 levels were on average 0.31 eV too low (28%), and its 0/−1 levels 0.13 eV too high (12%). On SiC those of a C adatom over a second-layer C, which may not be the measured centre, were 2.01 eV too high (62%). On the hollow site, which was tried afterwards, its +1/0 level was 0.43 eV too low (13%), and its 0/−1 level 0.92 eV too high (28%). Against 46 measured levels of main-group defects in bulk crystals, placed in the middle of such stacks' channels, HSE06 gave a value for 43, and was 0.13 eV off on average (7% of the gap). That missed our marks, but beat predicting no change between like cases. Against 24 measured levels of transition metals placed likewise, HSE06 was 0.18 eV off on average (13% of the gap). That passed our check. Against 9 measured levels in insulators, which are less surely assigned, HSE06 gave a value for 7, and was 0.54 eV off on average (8% of the insulator's calculated gap), mostly too low. That missed our marks, but beat predicting no change between like cases. Against 36 measured valence offsets at insulators, HSE06 was 0.73 eV off on average (36% of their size), mostly too low. That missed our marks, but beat predicting no change between like cases. HSE06's isotropic hyperfine couplings were a median of 22% from 9 measured ones. That missed our marks, but beat predicting no change between like cases. This stack's HSE06 barrier for holes from amorphous Si₃N₄ into GaN, at its (0001) face, is 0.10 eV (23%) over the median of 4 laboratories' measurements, which span 1.6 eV. This stack's HSE06 barrier for holes from GaN into amorphous Si₃N₄, at its (000-1) face, is 0.51 eV (11% of the latter layer's calculated gap) under the median of 2 laboratories' measurements. At the nitride's K centre (a dangling bond on Si with three N behind it), HSE06 had the neutral's spin on that Si, as measured, at 6 of 6 sites, and the measured negative U at 2 of 6 sites (with no value at 1). The mean of its two levels was 1.22 eV too low (27% of the gap). This is no independent check. A 4×4 k-mesh moved r²SCAN's formation energies of seven defects by up to 0.03 eV (about 1%) in a stack on Si that is 12 Å wide, and a Si vacancy's by 0.18 eV (about 5%) in one of 11 Å. The search for forms had one round unless the method says two, and it can miss a lower one, above all in a glass. After one round, a harder search put some charge over 0.1 eV lower in r²SCAN in 18 of 70 random defects, by 0.55 eV on average (19% of those formation energies) and up to 1.3. After two, a third round did so in 8 of 50 others, by 0.47 eV on average (23% of those formation energies) and up to 1.0. A state with fewer than two unpaired electrons had our DFT code's light search for lower electronic states, and its standard one lowered none of 180 such states. In 139 defects, VASP's r²SCAN levels on the same structures differed by 0.02 eV on average (0.8% of the first layer's HSE06 gap). In 73 cases drawn at random, a wider search from another seed found a passivated form over 0.1 eV lower in r²SCAN for 21, by up to 3.44 eV (74% of its binding energy). In 69 cases, VASP's r²SCAN binding energy on the same structures differed by 0.03 eV on average (0.5%).", "notes": ["The stack was built round an H atom at this site, so a larger passivant may have less room than one that was there as the insulator grew.", "In each charge the search preferred forms in which the passivant stays as a cap on that atom. One with other bonds can be lower.", "In HSE06 the passivant isn't only a cap, as it also bonds to other atoms: in charge +1 and −1, Si227. Such a charge's energies aren't those of one bond.", "In HSE06 the valence band of amorphous Si₃N₄ reaches into the gap of GaN, to 0.31 eV, so a level or a Fermi level under that lies in that band.", "Bare: The defect may have further levels in its own layer's wider gap, since a charge whose orbital lies in the bands of GaN can't be kept on it here.", "Bare: At a level outside the gap of GaN, one of the two charges would in time give its carrier to those bands. It stays at the defect here, since this thin cell's gap is wider or its own atoms hold it.", "With the passivant: In HSE06's charge +1 the defect's rebonding has left Si222 short of a bond, about 4 Å away and 3.1 Å into the amorphous Si₃N₄ from interface 2, the N face, (000-1), of GaN under Si₃N₄. A carrier on such an atom counts as staying at the defect, but the place given and the model of the images don't follow it there. ", "With the passivant: In HSE06's charge +1 the stack's own anions have bonded to each other (N239–N271), which takes two holes. A level that makes such a bond may be the stack's own, and the search reaches it beside only some defects.", "With the passivant: The defect may have further levels in its own layer's wider gap, since a charge whose orbital lies in the bands of GaN can't be kept on it here."], "conventions": "Edges, levels and orbitals count from each functional's own valence edge of GaN, where that layer comes nearest to the bare defect. A built-in field makes that edge vary with depth, which moves any energy that changes the charge. A binding energy is what it takes to remove the passivant, and a reaction energy is negative where passivation gives energy off. A solid element has its r²SCAN structure, a dense k-mesh, and no spin unless it's Cr, Mn, Fe, Co or Ni. An energy at an edge or at mid-gap has the Fermi level there in GaN, and each defect in its lowest held charge. Atoms keep their numbers in the clean stack, added ones follow those, and z runs across the layers. Each near atom is at its periodic image nearest the defect, so a bond may cross the cell's edge. An IAO charge is an atom's charge in our DFT code's intrinsic atomic orbitals.", "band_edges_eV": {"HSE06": {"GaN": {"valence": 0.0, "conduction": 3.21}, "amorphous Si₃N₄": {"valence": 0.31, "conduction": 4.76}}, "HISS": {"GaN": {"valence": 0.0, "conduction": 4.06}, "amorphous Si₃N₄": {"valence": 0.24, "conduction": 5.52}}, "TASK": {"GaN": {"valence": 0.0, "conduction": 3.11}, "amorphous Si₃N₄": {"valence": 0.4, "conduction": 4.91}}, "r²SCAN": {"GaN": {"valence": 0.0, "conduction": 2.36}, "amorphous Si₃N₄": {"valence": 0.4, "conduction": 3.95}}, "G₀W₀ from HSE06, in the bulk crystal, on HSE06's scale, with no like correction to the defect's levels": {"known_error": "G₀W₀'s edges aren't shown to be better than the hybrids'. It has no vertex terms or vibrations, its gap of Si is 1.41 eV, or 26% over the 1.12 measured at room temperature, and a start from r²SCAN made seven crystals' gaps 6 to 15% narrower.", "GaN": {"valence": -0.8, "conduction": 3.11}}}, "binding_energy_eV": {"against a free S atom": {"with both in charge +1": {"HSE06": 2.51, "HISS": 2.76, "r²SCAN": 2.59}, "with both in charge 0": {"HSE06": 3.07, "HISS": 3.05, "r²SCAN": 3.31}, "with both in charge −1": {"HSE06": 4.64, "HISS": 4.8, "r²SCAN": 4.82}, "at the valence edge": {"HSE06": 2.51, "HISS": 2.76, "r²SCAN": 2.59}, "at mid-gap": {"HSE06": 2.51, "HISS": 2.76, "r²SCAN": 2.59}, "at the conduction edge": {"HSE06": 4.62, "HISS": 4.8, "r²SCAN": 4.46}}}, "reaction_energy_at_mid-gap_eV": {"exchanging atoms with orthorhombic S₈": {"HSE06": 0.33, "HISS": -0.06, "r²SCAN": 0.36}, "from H₂S, giving off H₂": {"HSE06": 0.75, "HISS": 0.43, "r²SCAN": 0.64}}, "effect on the gap of GaN": {"bare, it has a deep level in the gap; with the passivant, it has a deep level in the gap": ["HSE06", "HISS", "TASK"], "bare, it has the charge +1 across the gap, as a fixed charge or an ionised donor; with the passivant, it has a deep level in the gap": ["r²SCAN"]}, "lowest_held_charges_as_the_Fermi_level_rises_through_that_gap": {"bare": {"HSE06": ["+1", "0"], "HISS": ["+1", "0", "−1"], "TASK": ["+1", "0", "−1"], "r²SCAN": ["+1"]}, "passivated": {"HSE06": ["+1", "−1"], "HISS": ["+1", "−1"], "TASK": ["+1", "−1"], "r²SCAN": ["+1", "−1"]}}, "charge_transition_levels_eV": {"bare": {"+1/0": {"HSE06": 3.06, "HISS": 3.36, "TASK": 2.65, "r²SCAN": 2.37}, "0/−1": {"HSE06": 3.23, "HISS": 3.79, "TASK": 3.09, "r²SCAN": 2.71}}, "passivated": {"+1/0, which are never the lowest together in HSE06": {"HSE06": 2.51, "HISS": 3.06, "TASK": 1.76, "r²SCAN": 1.65}, "+1/−1": {"HSE06": 2.08, "HISS": 2.55, "TASK": 1.47, "r²SCAN": 1.43}, "0/−1, which are never the lowest together in HSE06": {"HSE06": 1.66, "HISS": 2.04, "TASK": 1.18, "r²SCAN": 1.21}}}, "agreement_of_the_functionals": {"spread_of_the_binding_energy_at_mid-gap": "0.25 eV, or 10% of HSE06's binding energy", "all_give_the_reaction_with_the_elements_one_sign": false}, "bare_at_mid-gap_in_HSE06": [{"charge": "+1", "net_spin_moment_mu_B": 0, "atoms": [{"atom": "Si167", "bonds_angstrom": {"N259": 1.722, "N248": 1.754, "N8": 1.776, "N7": 1.936}, "bond_angles_degrees": [93.6, 105.9, 110.9, 113.9, 115.3, 115.9], "iao_charge": 1.46, "iao_charge_in_the_clean_stack": 1.28}], "new_bonds_angstrom": {"N7–Si167": 1.94}, "largest_move_of_a_host_atom_angstrom": {"within 5 Å": 1.27, "beyond": 0.14}, "included_correction_for_periodic_images_eV": 0.1}], "passivated_in_HSE06": [{"charge": "+1", "net_spin_moment_mu_B": 0, "atoms": [{"atom": "S293", "bonds_angstrom": {"Si227": 2.125, "Si167": 2.176}, "bond_angles_degrees": [94.3], "iao_charge": -0.44}, {"atom": "Si167", "bonds_angstrom": {"N259": 1.735, "N8": 1.737, "N248": 1.801, "S293": 2.176}, "bond_angles_degrees": [105.1, 105.3, 109.1, 109.6, 113.6, 113.7], "iao_charge": 1.34, "iao_charge_in_the_clean_stack": 1.28}, {"atom": "Si222", "bonds_angstrom": {"N268": 1.708, "N263": 1.744, "N237": 1.766, "N256": 1.787}, "bond_angles_degrees": [87.8, 90.9, 100.2, 107.3, 118.8, 149.3], "iao_charge": 1.45, "iao_charge_in_the_clean_stack": 1.43}, {"atom": "N271", "bonds_angstrom": {"N239": 1.444, "Si227": 1.755, "Si212": 1.762}, "bond_angles_degrees": [112.2, 118.7, 127.3], "iao_charge": -0.71, "iao_charge_in_the_clean_stack": -1.05}, {"atom": "Si227", "bonds_angstrom": {"N273": 1.734, "N271": 1.755, "N288": 1.806, "S293": 2.125}, "bond_angles_degrees": [98.2, 104.9, 105.8, 106.0, 111.2, 128.6], "iao_charge": 1.33, "iao_charge_in_the_clean_stack": 1.44}, {"atom": "N239", "bonds_angstrom": {"N271": 1.444, "Si213": 1.739, "Si234": 1.77}, "bond_angles_degrees": [104.8, 118.7, 122.9], "iao_charge": -0.7, "iao_charge_in_the_clean_stack": -1.1}], "new_bonds_angstrom": {"Si167–S293": 2.18, "Si227–S293": 2.13, "N239–N271": 1.44}, "broken_bonds_angstrom": {"Si222–N271": 3.49, "Si227–N239": 2.66}, "largest_move_of_a_host_atom_angstrom": {"within 5 Å": 1.37, "beyond": 0.24}, "included_correction_for_periodic_images_eV": 0.09, "near_atoms_angstrom": {"Si167": [0.26, -0.92, 0.27], "S293": [-0.55, 0.98, -0.41], "N8": [0.32, -0.8, 2.0], "N259": [-0.93, -2.1, -0.18], "N248": [1.84, -1.34, -0.48], "Si227": [-1.17, 0.22, -2.3], "N273": [0.0, -1.04, -2.46], "H163": [-0.54, 2.33, 1.24], "Ga23": [-1.07, 0.46, 2.7], "Si195": [-0.49, -2.51, -1.77], "H174": [2.44, 1.7, 1.18], "Si189": [1.65, -1.7, -2.21], "N11": [-0.55, 2.3, 2.26], "N252": [1.9, 1.2, -2.5], "Ga26": [2.04, -0.25, 2.72], "Si219": [3.45, -1.24, 0.18], "Ga20": [-0.13, -2.64, 2.66], "N288": [-2.97, 0.11, -2.39], "N271": [-0.71, 1.46, -3.46], "Si188": [-2.15, -3.23, 0.41], "Si212": [0.83, 2.29, -3.24], "N237": [0.86, 3.9, -2.42], "N263": [0.07, 4.77, -0.29], "Si222": [-0.67, 4.56, -1.85], "N256": [-2.27, 4.3, -1.09], "N239": [-1.52, 1.41, -4.65], "Si234": [-2.02, -0.1, -5.42], "N268": [-0.57, -5.52, -2.79], "Si213": [-1.13, 2.47, -5.97]}}, {"charge": "0", "net_spin_moment_mu_B": 1, "atoms": [{"atom": "S293", "bonds_angstrom": {"Si167": 2.089}, "iao_charge": -0.26}, {"atom": "Si167", "bonds_angstrom": {"N259": 1.738, "N8": 1.745, "N248": 1.802, "S293": 2.089}, "bond_angles_degrees": [103.3, 106.7, 108.7, 110.7, 111.6, 115.2], "iao_charge": 1.31, "iao_charge_in_the_clean_stack": 1.28}], "new_bonds_angstrom": {"Si167–S293": 2.09}, "largest_move_of_a_host_atom_angstrom": {"within 5 Å": 0.14, "beyond": 0.05}, "hirshfeld_spins": {"S293": 0.55, "N273": 0.16}, "hyperfine_couplings_MHz": [{"atom": "S293", "isotope": "S-33", "isotropic": 38.9, "principal_values": [-27.2, -26.6, 170.4]}, {"atom": "N273", "isotope": "N-14", "isotropic": 13.0, "principal_values": [2.9, 3.0, 33.1]}, {"atom": "Si167", "isotope": "Si-29", "isotropic": 19.7, "principal_values": [18.9, 19.7, 20.4]}, {"atom": "N271", "isotope": "N-14", "isotropic": 8.2, "principal_values": [3.4, 3.6, 17.7]}], "localised_orbitals": [{"eV": 2.28, "spin": "down", "filling": 0.0, "share_on_the_near_atoms": 0.89, "largest_shares": {"S293": 0.49, "N273": 0.15}}], "included_correction_for_periodic_images_eV": 0.0}, {"charge": "−1", "net_spin_moment_mu_B": 0, "atoms": [{"atom": "S293", "bonds_angstrom": {"Si167": 2.075, "Si227": 2.345}, "bond_angles_degrees": [106.1], "iao_charge": -0.49}, {"atom": "Si167", "bonds_angstrom": {"N259": 1.747, "N8": 1.765, "N248": 1.822, "S293": 2.075}, "bond_angles_degrees": [104.0, 105.7, 108.9, 110.9, 111.3, 115.7], "iao_charge": 1.29, "iao_charge_in_the_clean_stack": 1.28}], "new_bonds_angstrom": {"Si167–S293": 2.07, "Si227–S293": 2.35}, "largest_move_of_a_host_atom_angstrom": {"within 5 Å": 0.25, "beyond": 0.11}, "localised_orbitals": [{"eV": 0.91, "spin": "both", "filling": 1.0, "share_on_the_near_atoms": 0.68, "largest_shares": {"S293": 0.26, "N273": 0.18, "N288": 0.09, "N283": 0.07}}, {"eV": 1.33, "spin": "both", "filling": 1.0, "share_on_the_near_atoms": 0.75, "largest_shares": {"S293": 0.44, "N271": 0.12, "N5": 0.09}}], "included_correction_for_periodic_images_eV": 0.11}], "higher_forms_with_the_passivant": {"charge +1": {"HSE06": [{"eV_higher": 0.09, "net_spin_moment_mu_B": 0, "new_bonds_angstrom": {"Si167–S293": 2.09, "N179–Si189": 2.21, "N273–S293": 1.8}, "broken_bonds_angstrom": {"Si189–N273": 3.37}}], "r²SCAN": [{"eV_higher": 0.19, "net_spin_moment_mu_B": 0, "new_bonds_angstrom": {"Si167–S293": 2.28, "N271–S293": 1.77}, "broken_bonds_angstrom": {"Si222–N271": 2.91}}, {"eV_higher": 0.96, "net_spin_moment_mu_B": 0, "new_bonds_angstrom": {"Si167–S293": 2.23, "Si195–N288": 1.9, "Si227–N252": 1.78, "Si227–S293": 2.05, "N239–N271": 1.45}, "broken_bonds_angstrom": {"Si195–N235": 3.78, "Si222–N271": 3.57, "Si227–N239": 2.94, "Si227–N288": 3.3}}]}, "charge 0": {"r²SCAN": [{"eV_higher": 0.62, "net_spin_moment_mu_B": 1, "new_bonds_angstrom": {"H163–N263": 1.04, "Si167–S293": 2.09}, "broken_bonds_angstrom": {"N11–H163": 2.47}}, {"eV_higher": 0.86, "net_spin_moment_mu_B": 1, "new_bonds_angstrom": {"H163–S293": 1.35, "Si167–S293": 2.2}, "broken_bonds_angstrom": {"N11–H163": 2.76}}]}, "charge −1": {"r²SCAN": [{"eV_higher": 1.03, "net_spin_moment_mu_B": 0, "new_bonds_angstrom": {"H163–S293": 1.34, "Si167–S293": 2.17, "Si227–S293": 2.52}, "broken_bonds_angstrom": {"N11–H163": 2.61}}]}}, "charges_tried_and_not_held_with_the_passivant": {"HSE06": {"+2": "the charge or a change of bonds went elsewhere in the stack"}, "r²SCAN": {"+3": "a hole lay in the stack's own filled states, wholly or in part", "+2": "the charge or a change of bonds went elsewhere in the stack"}}, "run_times": ["r²SCAN relaxation in our DFT code, 7 runs (291 to 292 atoms): 60 to 322 s each on 16 vCPUs (AMD EPYC).", "search of the defect's forms with the learned potential PET-MAD, 3 runs (291 to 292 atoms): 219 to 278 s each on 16 vCPUs (Intel Xeon).", "r²SCAN single point with a search for lower states in our DFT code, 4 runs (291 to 292 atoms): 124 to 329 s each on 16 vCPUs (AMD EPYC, Intel Xeon).", "r²SCAN rough single points on the proposed forms in our DFT code, 2 runs (291 to 292 atoms): 118 to 163 s each on 16 vCPUs (AMD EPYC, Intel Xeon).", "HSE06 relaxation in our DFT code (292 atoms): 520 s on 16 vCPUs (AMD EPYC).", "HSE06 single point with a search for lower states in our DFT code (292 atoms): 599 s on 32 vCPUs (AMD EPYC).", "HSE06 relaxation in our DFT code, 3 runs (291 atoms): 21 to 39 s each on one H200.", "HSE06 single point with a search for lower states in our DFT code, 3 runs (291 atoms): 36 to 51 s each on one H200.", "HISS single point with a search for lower states in our DFT code, 3 runs (291 atoms): 60 to 78 s each on one H200.", "HISS single point with a search for lower states in our DFT code (292 atoms): 620 s on 32 vCPUs (AMD EPYC).", "TASK single point with a search for lower states in our DFT code, 4 runs (291 to 292 atoms): 135 to 543 s each on 16 vCPUs (AMD EPYC, Intel Xeon).", "r²SCAN relaxation in our DFT code, 22 runs (292 atoms): 12 to 30 s each on one H100.", "relaxations with a learned potential, and not DFT, 6 runs (292 atoms): 4 to 17 s each on one shared H100.", "r²SCAN single point with a search for lower states in our DFT code, 3 runs (292 atoms): 13 to 18 s each on one H100.", "HSE06 relaxation in our DFT code, 5 runs (292 atoms): 18 to 57 s each on one H100.", "HSE06 single point with a search for lower states in our DFT code, 3 runs (292 atoms): 44 to 52 s each on one H100.", "HISS single point with a search for lower states in our DFT code, 3 runs (292 atoms): 54 to 66 s each on one H100.", "TASK single point with a search for lower states in our DFT code, 3 runs (292 atoms): 13 to 28 s each on one H100."]}